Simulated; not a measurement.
{"formula": "HfCuSn2", "space_group": "P4/nmm", "property": "Mössbauer parameters", "of": {"nucleus": "119Sn"}, "method": {"name": "r²SCAN", "program": "dft", "known_error": "In our tests its isomer shifts missed 27 measured ones by 0.12 mm/s on average, and its splittings were typically a quarter off, and too large for tin(II)."}, "notes": ["The parameters are for atoms at rest. Velocities are for the γ ray of 23.87 keV. The splitting has the sign of eQVzz, for the excited level's tabulated quadrupole moment Q of −132 mb (Stone, IAEA, INDC(NDS)-0833, 2021). A site's number counts its element's sites in the structure's order.", "The isomer shift is against CaSnO₃ or SnO₂, from the density at the nucleus by a straight line that is fitted to the measured shifts of 27 sites. How well it ranks similar crystals hasn't been tested.", "Spin–orbit coupling is left out, which can move the gradients at and beside Hf and Sn. In our tests it moved some heavy elements' by next to nothing, and Bi's in Bi₂Se₃ by over half.", "The remaining notes are on the crystal's structure and ground state.", "r²SCAN puts grey tin, the reference for Sn, about 0.1 eV per atom too far below white tin, the metal (against the real difference in Mehl et al., arXiv:2010.07168). So a metal's formation energy can be about 0.1 eV too high for each Sn atom, as our fit to measured intermetallics also finds, with a wide scatter. That changes its energy above the hull only where elemental Sn is a competing phase."], "structure": {"origin_choice": 2, "cell": {"a": 4.153, "c": 9.149}, "sites": [["Hf", "2c", 0.25, 0.25, 0.2479], ["Cu", "2a", 0.75, 0.25, 0], ["Sn", "2b", 0.75, 0.25, 0.5], ["Sn", "2c", 0.25, 0.25, 0.8263]], "relaxed_in": "r²SCAN", "starting_structure": "a guess, made by putting other elements into another crystal's structure, and relaxing or resizing it with learned potentials"}, "values": {"sites": {"Sn1": {"isomer_shift_mm_per_s": 1.93, "quadrupole_splitting_mm_per_s": 1.16, "Vzz_1e21_V_per_m2": -14.1, "asymmetry": 0, "Vzz_axis": "along c"}, "Sn2": {"isomer_shift_mm_per_s": 1.76, "quadrupole_splitting_mm_per_s": -1.22, "Vzz_1e21_V_per_m2": 14.8, "asymmetry": 0, "Vzz_axis": "along c"}}, "mean_isomer_shift_mm_per_s": 1.84}, "ground_state": {"method": "r²SCAN", "program": "dft", "energy_above_hull_meV_per_atom": 22, "magnetic_order": "none"}, "notes_on_the_results": {"notes": ["By Löwdin's projections, Sn1's valence shell holds 1.34 s and 2.72 p electrons, of which the p orbital along the axis of Vzz holds 1.06 electrons, and the two across it 0.83 each on average; Sn2's valence shell holds 1.40 s and 3.16 p electrons, of which the p orbital along the axis of Vzz holds 0.96 electrons, and the two across it 1.10 each on average. These counts move charge from anions to cations, so they compare only between sites with like neighbours, and to about 0.03 electron. In our tests such counts followed large changes of a gradient, but not always those of about 10%. In a few test crystals an s electron was worth about +3.6 mm/s of shift, and a p electron −0.4."]}, "run_times": {"this_property": ["r²SCAN single point with electric field gradients (8 atoms, 2,400 k-points): 16 s on 16 vCPUs (AMD EPYC).", "r²SCAN single point with electric field gradients (8 atoms, 1,210 k-points): 23 s on 4 vCPUs (AMD EPYC).", "r²SCAN single point (8 atoms, 576 k-points): 20 s on 4 vCPUs (AMD EPYC).", "Together these used 7.1 vCPU-minutes."]}}